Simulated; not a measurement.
{"formula": "La2Au4Zn3In", "space_group": "P-4m2", "property": "optical response and colour of a metal", "method": {"name": "r²SCAN", "program": "dft", "known_error": "In our tests on 21 metals, its reflectance near 633 nm missed the measured one by 4 percentage points in the median, but by 19 to 28 in copper, TiN and AuAl₂, and in an earlier test by 38 in VN."}, "notes": ["The spectrum is that of independent particles, without local fields or spin–orbit coupling. The free electrons' damping isn't calculated, but taken as 0.1 eV. The transitions between bands are smeared by 0.1 eV, and their lifetimes, which would smooth peaks and dips, are left out.", "A reflectance is a flat surface's at normal incidence, and the colour is that of its mirror reflection in daylight. They and ε are means over polarisations. The film is free-standing and has that mean ε, and the sunlight is AM1.5G. The sphere is far smaller than the wavelength, and a value for a range is a mean over photon energy.", "r²SCAN puts the filled d bands of Au too high, so any transitions from them begin too low, in a true metal by some tenths of an eV. r²SCAN misplaces the f levels of La, so the transitions from or to them are unreliable.", "The lowest plasmon is taken as the first energy at which ε₁ rises through zero with an ε₂ under 2, or under 5 if that zero is sharp. The strongest peak of energy loss can lie far higher. Over 8 eV ε₁ often grazes zero, so the plasmon can be many eV wide, and another zero could have counted. Its energy hasn't been tested against measurement."], "structure": {"cell": {"a": 4.504, "c": 10.624}, "sites": [["La", "2g", 0, 0.5, 0.2411], ["Au", "1a", 0, 0, 0], ["Au", "1b", 0.5, 0.5, 0], ["Au", "2g", 0, 0.5, 0.6435], ["Zn", "1c", 0.5, 0.5, 0.5], ["Zn", "2g", 0, 0.5, 0.8793], ["In", "1d", 0, 0, 0.5]], "relaxed_in": "r²SCAN", "starting_structure": "a calculated one from the Alexandria database"}, "values": {"unscreened_plasma_energy_of_free_electrons_eV": 4.35, "least_unscreened_plasma_energy_over_polarisations_eV": 3.34, "polarisation_of_plasmon_and_onset": "across c", "lowest_plasmon_eV": 11.04, "interband_onset_eV": null, "reflectance_percent": {"450 nm": 52, "550 nm": 60, "633 nm": 66, "650 nm": 67}, "permittivity_at_633_nm": {"ε1": -10, "ε2": 13}, "interband_ε2": {"0.5 eV": 103, "0.75 eV": 62, "1 eV": 41, "1.25 eV": 24, "1.5 eV": 23, "2 eV": 12, "3 eV": 7.8, "5 eV": 7.8}, "plasmonic_quality_−ε1/ε2_at_633_nm": 0.79, "colour_CIELAB": {"L*": 82, "a*": 4, "b*": 8, "C*": 9}, "sunlight_absorbed_by_an_opaque_piece_percent": 33, "daylight_through_a_10_nm_film_percent": 37, "width_of_hyperbolic_range_eV": 0.0, "absorption_of_a_small_sphere_in_water_um2_per_um3": {"400 to 700 nm": 26, "700 to 1350 nm": 4.2}, "mean_interband_ε2_from_800_to_2500_nm": 46}, "ground_state": {"method": "r²SCAN", "program": "dft", "energy_above_hull_meV_per_atom": 20, "magnetic_order": "none"}, "notes_on_the_results": {"notes": ["The free electrons' plasma energy is 4.35 eV (4.8 across c and 3.3 along c). The plasmon is given for light polarised across c, where the crystal conducts best. That polarisation's ε₁ first rises through zero at 3.46 eV, but with an ε₂ of 6.0 that is too damped to count as a plasmon. The lowest zero that is sharp, or has little loss, is the plasmon at 11.04 eV.", "Up to 8 eV, the mean ε₂ of the transitions between bands has a local peak of 8.5 at 4.0 eV. For light polarised across c, the ε₂ of the transitions between bands is already over 1 at 0.3 eV, the lowest energy that is looked at, so no onset is given. A clear window, in which it stays under 1 just above the plasmon, is looked for only where the plasmon lies under 5 eV.", "At 633 nm, depending on the polarisation, it reflects 67% across c and 64% along c, a contrast of 3 points.", "Between 0.5 and 5 eV, a small sphere of it in water absorbs with its most prominent peak at 3.34 eV, where its cross-section for each volume is 51 μm² per μm³ and ε is −1.7 + 6.1i for the polarisation that absorbs most. By 5 eV that cross-section has risen further, to 68. The sphere's plasmon needs ε₁ near −3.5 and a small ε₂.", "From 4.01 eV to 4.95 eV, ε₁ is negative for one polarisation and positive for another. But to count as hyperbolic it has to be larger in size than ε₂ in both, and no such range is 0.05 eV wide. Within that stretch it comes nearest at 4.48 eV, where ε is −2.0 + 7.4i across c and 3.3 + 6.5i along c."]}, "run_times": {"this_property": ["r²SCAN single point with independent-particle optics (10 atoms, 294 k-points, 147-point k-mesh for the optics, 164 bands, k·p interpolation between the k-points): 2.1 min on 4 vCPUs (AMD EPYC)."]}}